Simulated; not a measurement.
{"formula": "PbZnF6", "space_group": "R-3", "property": "Seebeck coefficient against doping and temperature", "of": {"carriers": "holes"}, "method": {"name": "Boltzmann equation at a constant relaxation time, on r²SCAN's bands with spin–orbit coupling", "program": "The DFT code and BoltzTraP2 26.3.1", "known_error": "In our only tests with gaps over 1 eV in r²SCAN, on three oxides and TiCoSb, whose gaps reach 2.2 eV, it fell short of all 14 measured coefficients, typically by a third."}, "notes": ["BoltzTraP2 interpolated the bands from 179 k-points that symmetry leaves distinct, and misses further points near the edges by about 2 meV.", "Each mass is that of one parabolic band with as many holes and the same conductivity or Seebeck coefficient.", "The values without an axis are for grains of all orientations side by side.", "While one sign of carrier conducts, the coefficient depends on how the relaxation time changes with energy, and not on its length. The second set of values has scattering in proportion to the density of states, which in doped crystals missed measurements by more, nearly always falling short, and sometimes had the wrong sign.", "Doping only moves the Fermi level in the static crystal's bands, which is crude at 10²¹ per cm³. Phonon drag and polarons are left out, and whether the crystal can be so doped or so heated isn't calculated.", "The remaining notes are on the crystal's structure and ground state.", "The gap of a halide in r²SCAN is typically 25 to 35% too narrow, by our tests."], "caution": "Some of these results are doubtful; see the notes after them.", "structure": {"cell": {"a": 5.173, "c": 14.321}, "sites": [["Pb", "3a", 0, 0, 0], ["Zn", "3b", 0, 0, 0.5], ["F", "18f", 0.0073, 0.3621, 0.2488]], "relaxed_in": "r²SCAN", "starting_structure": "a measured one from the Crystallography Open Database"}, "values": {"net_doping_per_cm3": [1e+18, 1e+19, 1e+20, 1e+21], "seebeck_coefficient_microvolt_per_K": {"300 K": [776, 578, 379, 182], "600 K": [825, 626, 428, 228], "900 K": [846, 648, 449, 249]}, "seebeck_coefficient_with_scattering_by_density_of_states_microvolt_per_K": {"300 K": [760, 561, 364, 173], "600 K": [813, 614, 416, 216], "900 K": [833, 635, 436, 236]}, "seebeck_coefficient_by_axis_microvolt_per_K": {"a": {"300 K": [775, 576, 378, 180], "600 K": [822, 624, 425, 226], "900 K": [843, 645, 446, 246]}, "c": {"300 K": [778, 580, 381, 184], "600 K": [828, 629, 431, 231], "900 K": [850, 651, 452, 252]}}, "conductivity_over_relaxation_time_1e18_per_ohm_m_s": {"300 K": [0.011, 0.11, 1.1, 11], "600 K": [0.0097, 0.097, 0.97, 9.4], "900 K": [0.008, 0.08, 0.8, 7.7]}, "conductivity_over_relaxation_time_by_axis_1e18_per_ohm_m_s": {"a": {"300 K": [0.0095, 0.095, 0.95, 9.3], "600 K": [0.0082, 0.082, 0.81, 7.9], "900 K": [0.0066, 0.066, 0.66, 6.4]}, "c": {"300 K": [0.015, 0.15, 1.4, 14], "600 K": [0.013, 0.13, 1.3, 13], "900 K": [0.011, 0.11, 1.1, 10]}}, "fermi_level_below_the_valence_band_top_eV": {"300 K": [-0.17, -0.11, -0.05, 0.02], "600 K": [-0.4, -0.28, -0.16, -0.03], "900 K": [-0.63, -0.45, -0.28, -0.09]}, "conductivity_mass_in_electron_masses": {"300 K": [2.5, 2.5, 2.5, 2.6], "600 K": [2.9, 2.9, 2.9, 3.0], "900 K": [3.5, 3.5, 3.5, 3.7]}, "seebeck_mass_in_electron_masses": {"300 K": [8.9, 8.9, 8.9, 8.2], "600 K": [6.5, 6.5, 6.5, 6.1], "900 K": [5.1, 5.1, 5.1, 4.8]}, "highest_power_factor_over_relaxation_time_1e10_W_per_m_K2_s": {"300 K": 36, "600 K": 49, "900 K": 48}, "doping_at_that_power_factor_per_cm3": {"300 K": 1e+21, "600 K": 1e+21, "900 K": 1e+21}, "seebeck_coefficient_at_that_power_factor_microvolt_per_K": {"300 K": 182, "600 K": 228, "900 K": 249}, "gap_of_these_bands_eV": 2.56}, "ground_state": {"method": "r²SCAN", "program": "dft", "energy_above_hull_meV_per_atom": 0, "magnetic_order": "none"}, "notes_on_the_results": {"notes": ["The bands have a gap of 2.56 eV, against a gap of 2.55 eV without spin–orbit coupling.", "Within 0.3 eV of their top, the valence bands have maxima at Γ (one valley, shared by 2 bands).", "The highest power factor is sought among the dopings of 10¹⁷ to 10²¹ per cm³ that give the coefficient the carriers' own sign, and leave the Fermi level within 0.5 eV of the gap. At 300, 600 and 900 K it is still rising at one of those limits."]}, "run_times": {"this_property": ["r²SCAN+SOC single point with band energies, 2 runs (8 atoms, 98 k-points): 9 s (bands at 60 k-points) and 13 s (bands at 148 k-points) on 16 vCPUs (AMD EPYC).", "r²SCAN+SOC single point with band energies (8 atoms, 98 k-points, bands at 3 k-points): 9 s on 4 vCPUs (AMD EPYC).", "BoltzTraP2, band interpolation and Boltzmann transport (8 atoms, 7 bands, 179 irreducible k-points): 7 s on 4 vCPUs (AMD EPYC).", "BoltzTraP2, band interpolation and search for valleys (8 atoms, 7 bands, 179 irreducible k-points): 3 s on 4 vCPUs (AMD EPYC).", "Together these used 7.1 vCPU-minutes."]}}